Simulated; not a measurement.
{"formula": "C9H21O4P", "space_group": "P6_3", "property": "Bader charges", "method": {"name": "r²SCAN+rVV10, with Bader's analysis of the density", "program": "our DFT code", "known_error": "In our tests on over 100 crystals, our DFT code's and VASP's mean charges of an element differed by 0.01 e in the median, and by about 0.3 e at most, in perchlorates, where our DFT code's match a calculation with all the electrons."}, "notes": ["Sites are numbered by element in the order of the structure's list, and are given only where an element's atoms differ by 0.05 e or more.", "A Bader charge is not an oxidation state: in a salt it's usually smaller, and in an alloy it also counts how the atoms share the space.", "Our own script averages the atoms' charges, and gives any maximum of the density on a bond between two like atoms of a non-metal or metalloid to those atoms.", "The remaining notes are on the crystal's structure and ground state.", "In a crystal of molecules, the gap in r²SCAN+rVV10 was typically 35 to 45% narrower than by G₀W₀ in our tests."], "structure": {"cell": {"a": 9.623, "c": 6.914}, "sites": [["C", "6c", 0.0347, 0.3938, 0], ["C", "6c", 0.0616, 0.7803, 0.5647], ["C", "6c", 0.212, 0.4679, 0.0525], ["H", "6c", 0.0153, 0.5388, 0.5695], ["H", "6c", 0.0247, 0.8539, 0.483], ["H", "6c", 0.0196, 0.3992, 0.8439], ["H", "6c", 0.038, 0.7895, 0.7185], ["H", "6c", 0.1326, 0.7381, -0.0009], ["H", "6c", 0.2263, 0.4741, 0.2102], ["H", "6c", 0.2192, 0.4823, 0.6025], ["P", "2b", "1/3", "2/3", 0.9566], ["O", "2b", "1/3", "2/3", 0.7355], ["O", "6c", 0.1546, 0.3828, 0.53]], "relaxed_in": "r²SCAN+rVV10", "starting_structure": "a measured one from the Crystallography Open Database"}, "values": {"mean_charges_e": {"C": -0.06, "H": 0.12, "P": 3.15, "O": -1.27}, "charges_of_unlike_sites_e": {"C1": 0.02, "C2": 0.54, "C3": -0.74, "H1": 0.02, "H2": 0.0, "H3": 0.02, "H4": 0.01, "H5": 0.08, "H6": 0.08, "H7": 0.61, "O1": -1.53, "O2": -1.19}, "mean_basin_volumes_Å3": {"C": 8.9, "H": 5.8, "P": 5.0, "O": 16.3}}, "ground_state": {"method": "r²SCAN+rVV10", "program": "our DFT code", "energy_above_hull_meV_per_atom": 126, "magnetic_order": "none"}, "notes_on_the_results": {"notes": ["The basins leave out 2% of the cell, where the density is under 0.001 electrons per bohr³.", "The remaining notes are on the crystal's structure and ground state.", "Its volume ends 6% smaller than in the measured structure from which it began. The calculation leaves out thermal and zero-point expansion."]}, "run_times": {"this_property": ["Our DFT code, r²SCAN+rVV10 single point with Bader charges (70 atoms, 96 k-points): 24 s on 16 vCPUs (AMD EPYC)."]}}